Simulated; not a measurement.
{"material": "amorphous SiO₂/largely crystalline HfO₂ with an oxide layer of 50% Ra and 50% Yb", "family": "dipole layers between amorphous silica and largely crystalline hafnia", "design": {"dopant": "Yb", "codopant": "Ra", "share": 50}, "added_cations_1e14_per_cm2": {"Ra": 3.63, "Yb": 3.63}, "method": "Learned potentials made this structure. NEP89 quenched the two films, and PET-MAD relaxed them, and then, with every mass set to 25 u, melted the middle of the stack at 5000 K, held it at 3200 K for 4.5 ps, cooled it to 1400 K in 9 ps and then to 100 K, and relaxed it. r²SCAN in VASP at 420 eV (PAW, Γ point, dipole correction) then relaxed it for up to 12 steps, towards 0.12 eV/Å. Atoms tagged 0 stayed where the potentials put them, and those tagged 2 moved as one body. A threshold shift is the vacuum step of a blank, which is the same stack with a layer of HfO₂, less this stack's. The learned potential is poor for open 4f shells, so it melted Lu in place of Yb, and only the DFT relaxation tells the two apart. There Yb is trivalent, with its 4f electrons held in the core, so their levels are left out of the gap. Our DFT code has no PAW file of Eu, Gd or Yb with 4f in the core, so VASP calculated these cells. The undoped ones are our DFT code's.", "check_against_measurements": "This method missed its check: for six elements, differences between mean shifts were 0.32 V off, where 0.25 was allowed and predicting no change gives 0.44. That supports a large change's direction, and not its size. The other quantities are unchecked. No measured shift was compared for Ra. No measured shift was compared for Yb.", "limits": "There is no silicon channel, gate metal or fixed charge, and the layer was put at the interface by hand. The potentials have no explicit long-range electrostatics. PET-MAD's energies favour large dipoles more than r²SCAN's do, so it probably exaggerates differences between layers. The slab's free faces can set its gap. The melt's height is fixed by an assumed volume for each oxide, which the added thickness mostly repeats.", "note": "This is one small glass. Its step scatters from glass to glass by 0.6 to 1.2 V, depending on the layer, so only the mean of many is a prediction. A state's shares are of its weight inside VASP's PAW spheres, and another division would give other shares.", "zero_of_the_shifts": "The blank only adds HfO₂ to HfO₂, which should shift nothing, yet its vacuum step lies 0.26 ± 0.05 V from that of the stack with no layer, for an unknown cause. So the zero of these shifts is unsure by about that much, and those from the blank were mostly more negative than the measured ones.", "threshold_shift_of_all_cells_V": {"mean": -0.791, "standard_error": 0.085, "cells": 128, "mean_from_the_stack_with_no_layer": -0.526}, "r2SCAN": {"vacuum_step_hafnia_less_silica_eV": -0.62, "slab_gap_eV": 3.794, "highest_filled_state_shares": {"O": 0.89, "Si": 0.0, "Hf": 0.05, "Yb": 0.06, "Ra": 0.0}, "lowest_empty_state_shares": {"O": 0.38, "Si": 0.09, "Hf": 0.08, "Yb": 0.24, "Ra": 0.21}, "threshold_shift_V": -0.968, "largest_force_left_eV_per_angstrom": 0.174, "dopants": {"Ra": {"effective_coordination_number": 4.64, "oxygen_bond_angstrom": 2.744, "share_of_its_oxygens_on_Si": 0.47, "share_of_its_oxygens_on_Hf": 0.59}, "Yb": {"effective_coordination_number": 5.02, "oxygen_bond_angstrom": 2.184, "share_of_its_oxygens_on_Si": 0.5, "share_of_its_oxygens_on_Hf": 0.56}}, "Si_O_Si_bridges": 43, "oxygens_on_one_Si": 10, "O_O_bonds": 0}, "structure_from_the_learned_potentials": {"cell_angstrom": [10.5, 10.5, 30.0], "elements": "O Si O O Si O O O O O O O Si Si O O Si Si O O Si O O O O O O Si Si O Si Si O Si Si Si O Si O O O Si Si O O O O O Si Si O O Si Si O O O O O O Si O O O O Si O O O O Si O O O O Hf O O Hf O O O O O O O Hf O O O O O O Hf O O O O Hf O O O Hf Hf O O Hf Hf O O O O O O O O Hf O Hf O Hf Hf O Hf O Hf O Hf O Hf Hf O Hf O O Hf O Hf Hf O O Hf O Hf O O O Yb O O O O Ra Yb Ra O Ra Ra Yb Yb O O", "tags": "111010100010011100000100100111111011000101011111000100100001010010110010122222112211112221212122112212111122211111121222122221212111212122211211111111111111111111", "positions_angstrom": [[0.475, 3.442, 12.218], [1.534, 6.609, 11.136], [0.031, 1.225, 10.746], [10.174, 3.996, 5.493], [7.94, 1.363, 15.002], [6.128, 1.006, 5.97], [5.493, 1.443, 10.344], [4.032, 7.667, 8.594], [0.287, 7.834, 7.808], [8.171, 8.088, 8.158], [2.192, 8.005, 10.538], [9.475, 1.37, 5.884], [5.433, 10.312, 6.865], [3.221, 4.178, 9.829], [9.661, 9.186, 10.138], [5.796, 0.235, 12.571], [9.619, 8.668, 8.558], [2.504, 10.096, 7.126], [2.319, 4.42, 5.871], [2.261, 8.677, 6.324], [0.765, 8.012, 6.264], [7.107, 7.068, 10.284], [1.303, 0.606, 6.753], [10.314, 9.224, 5.653], [8.53, 10.387, 12.022], [5.412, 8.695, 6.547], [7.575, 3.194, 5.794], [5.462, 3.45, 14.745], [4.651, 0.466, 11.332], [4.661, 4.085, 10.6], [7.041, 6.981, 11.918], [9.227, 0.235, 10.56], [10.139, 3.779, 9.978], [4.936, 7.294, 7.29], [5.798, 4.398, 11.734], [0.685, 2.75, 10.778], [6.409, 2.52, 8.097], [6.594, 1.3, 9.158], [6.242, 6.45, 7.737], [2.168, 2.915, 10.12], [8.523, 5.543, 8.716], [7.2, 9.953, 12.852], [10.264, 0.127, 6.537], [8.072, 1.039, 9.757], [7.555, 10.315, 14.4], [1.654, 6.764, 12.761], [5.704, 6.034, 12.173], [2.524, 5.466, 10.507], [9.132, 2.937, 6.201], [0.816, 5.0, 6.125], [6.099, 10.469, 8.348], [0.009, 6.328, 10.75], [6.217, 2.586, 6.472], [9.75, 4.507, 8.59], [5.657, 4.82, 15.523], [9.269, 3.171, 7.805], [0.504, 5.069, 7.723], [4.152, 6.164, 6.413], [0.719, 6.55, 5.56], [4.345, 9.53, 10.599], [3.755, 4.588, 6.644], [5.295, 3.68, 13.125], [2.544, 9.824, 8.718], [3.454, 4.271, 8.208], [8.351, 6.476, 12.672], [7.463, 6.754, 8.73], [3.475, 1.034, 12.223], [2.532, 10.126, 14.563], [3.888, 0.28, 6.724], [4.923, 3.544, 6.145], [3.308, 8.722, 9.625], [9.679, 10.195, 8.0], [5.507, 9.118, 18.312], [2.722, 2.345, 22.487], [10.496, 2.336, 22.682], [4.126, 7.586, 22.978], [2.754, 0.588, 24.438], [8.006, 0.588, 24.439], [1.776, 6.114, 17.369], [5.203, 6.095, 19.558], [10.49, 5.833, 22.686], [8.0, 4.087, 24.453], [9.293, 4.136, 20.872], [5.062, 2.437, 17.928], [9.108, 2.033, 14.208], [4.104, 4.053, 20.931], [9.373, 4.083, 22.978], [2.75, 4.085, 24.448], [0.315, 0.582, 24.497], [2.138, 4.587, 16.056], [2.714, 5.831, 22.49], [6.47, 2.145, 14.901], [7.963, 5.831, 22.492], [6.827, 5.747, 20.599], [7.973, 2.347, 22.492], [10.497, 9.331, 22.679], [6.774, 1.349, 19.503], [10.106, 2.138, 19.205], [1.464, 2.336, 24.07], [8.003, 7.584, 24.443], [3.696, 7.748, 20.86], [5.562, 7.591, 24.507], [5.017, 9.117, 20.144], [8.542, 9.153, 20.257], [10.459, 9.346, 19.377], [6.639, 3.717, 20.399], [4.126, 4.087, 22.977], [6.715, 2.339, 24.074], [5.243, 9.336, 22.686], [2.89, 2.454, 19.256], [8.956, 0.537, 20.934], [3.18, 5.022, 18.301], [8.126, 5.955, 19.194], [1.352, 4.537, 20.394], [2.855, 9.567, 18.787], [0.312, 7.584, 24.502], [3.26, 3.079, 17.283], [5.566, 0.587, 24.5], [9.378, 7.582, 22.975], [5.559, 4.087, 24.506], [8.301, 2.374, 20.344], [4.132, 0.589, 22.974], [2.751, 7.584, 24.445], [6.71, 5.836, 24.078], [5.247, 2.34, 22.685], [1.283, 2.436, 20.398], [5.239, 5.839, 22.691], [1.707, 9.188, 20.302], [2.72, 9.335, 22.489], [3.173, 5.74, 20.241], [10.22, 5.765, 19.848], [8.091, 9.659, 18.383], [1.463, 9.332, 24.07], [1.58, 6.942, 19.48], [7.972, 9.334, 22.49], [4.977, 2.412, 19.982], [0.309, 4.083, 24.504], [9.383, 0.584, 22.972], [6.713, 9.336, 24.072], [4.56, 0.532, 20.787], [9.536, 7.459, 20.884], [1.459, 5.831, 24.074], [6.733, 8.096, 20.549], [2.596, 9.867, 16.68], [10.436, 5.663, 17.869], [7.318, 4.12, 11.353], [8.182, 1.111, 16.578], [9.874, 0.266, 17.851], [2.206, 1.478, 16.842], [2.535, 7.687, 16.363], [0.549, 9.84, 16.39], [4.614, 10.352, 16.193], [1.031, 2.579, 14.58], [4.297, 0.705, 14.286], [0.399, 8.97, 13.753], [1.45, 0.544, 20.853], [3.723, 6.408, 14.208], [6.497, 6.813, 17.332], [6.292, 0.459, 17.563], [9.305, 4.869, 11.755], [4.044, 2.716, 15.18], [6.734, 8.432, 12.603]]}, "structure_after_r2SCAN": {"cell_angstrom": [10.5, 10.5, 30.0], "elements": "O Si O O Si O O O O O O O Si Si O O Si Si O O Si O O O O O O Si Si O Si Si O Si Si Si O Si O O O Si Si O O O O O Si Si O O Si Si O O O O O O Si O O O O Si O O O O Si O O O O Hf O O Hf O O O O O O O Hf O O O O O O Hf O O O O Hf O O O Hf Hf O O Hf Hf O O O O O O O O Hf O Hf O Hf Hf O Hf O Hf O Hf O Hf Hf O Hf O O Hf O Hf Hf O O Hf O Hf O O O Yb O O O O Ra Yb Ra O Ra Ra Yb Yb O O", "tags": "111010100010011100000100100111111011000101011111000100100001010010110010122222112211112221212122112212111122211111121222122221212111212122211211111111111111111111", "positions_angstrom": [[0.521, 3.392, 12.177], [1.46, 6.528, 10.995], [0.032, 1.182, 10.725], [10.174, 3.996, 5.493], [7.979, 1.084, 15.025], [6.128, 1.006, 5.97], [5.487, 1.407, 10.346], [4.032, 7.667, 8.594], [0.287, 7.834, 7.808], [8.171, 8.088, 8.158], [2.153, 7.938, 10.491], [9.475, 1.37, 5.884], [5.433, 10.312, 6.865], [3.246, 4.127, 9.82], [9.663, 9.172, 10.128], [5.758, 0.131, 12.543], [9.619, 8.668, 8.558], [2.504, 10.096, 7.126], [2.319, 4.42, 5.871], [2.261, 8.677, 6.324], [0.765, 8.012, 6.264], [7.069, 7.019, 10.275], [1.303, 0.606, 6.753], [10.314, 9.224, 5.653], [8.469, 10.324, 11.974], [5.412, 8.695, 6.547], [7.575, 3.194, 5.794], [5.504, 3.166, 14.664], [4.62, 0.432, 11.324], [4.691, 4.026, 10.578], [7.03, 6.879, 11.903], [9.212, 0.214, 10.555], [10.142, 3.707, 9.943], [4.936, 7.294, 7.29], [5.857, 4.27, 11.716], [0.7, 2.703, 10.734], [6.409, 2.52, 8.097], [6.594, 1.3, 9.158], [6.242, 6.45, 7.737], [2.186, 2.858, 10.069], [8.523, 5.543, 8.716], [7.158, 9.84, 12.8], [10.264, 0.127, 6.537], [8.076, 1.036, 9.734], [7.528, 10.081, 14.355], [1.371, 6.548, 12.613], [5.745, 5.886, 12.198], [2.538, 5.409, 10.481], [9.132, 2.937, 6.201], [0.816, 5.0, 6.125], [6.099, 10.469, 8.348], [-0.02, 6.221, 10.441], [6.217, 2.586, 6.472], [9.75, 4.507, 8.59], [5.636, 4.548, 15.431], [9.269, 3.171, 7.805], [0.504, 5.069, 7.723], [4.152, 6.164, 6.413], [0.719, 6.55, 5.56], [4.319, 9.496, 10.588], [3.755, 4.588, 6.644], [5.361, 3.446, 13.039], [2.544, 9.824, 8.718], [3.454, 4.271, 8.208], [8.398, 6.449, 12.623], [7.463, 6.754, 8.73], [3.433, 0.97, 12.222], [2.517, 9.602, 14.414], [3.888, 0.28, 6.724], [4.923, 3.544, 6.145], [3.276, 8.696, 9.625], [9.679, 10.195, 8.0], [5.407, 8.538, 18.176], [2.64, 1.662, 22.295], [10.415, 1.654, 22.489], [4.045, 6.903, 22.785], [2.673, -0.095, 24.246], [7.924, -0.095, 24.246], [1.694, 5.522, 17.219], [5.132, 5.411, 19.376], [10.408, 5.15, 22.494], [7.918, 3.404, 24.26], [9.219, 3.449, 20.715], [5.024, 1.844, 17.801], [9.232, 1.66, 14.286], [4.022, 3.383, 20.759], [9.292, 3.4, 22.785], [2.669, 3.402, 24.255], [0.234, -0.101, 24.304], [2.072, 4.055, 15.891], [2.632, 5.148, 22.298], [6.596, 1.96, 14.857], [7.882, 5.148, 22.299], [6.724, 5.058, 20.413], [7.891, 1.664, 22.299], [10.415, 8.648, 22.486], [6.68, 0.665, 19.39], [10.064, 1.5, 19.072], [1.382, 1.653, 23.877], [7.921, 6.901, 24.25], [3.66, 7.074, 20.684], [5.48, 6.908, 24.315], [4.959, 8.464, 19.997], [8.482, 8.484, 20.068], [10.376, 8.678, 19.204], [6.567, 3.03, 20.259], [4.045, 3.404, 22.784], [6.633, 1.656, 23.882], [5.161, 8.653, 22.493], [2.826, 1.805, 19.077], [8.875, -0.137, 20.745], [3.064, 4.391, 18.162], [8.079, 5.246, 19.076], [1.265, 3.868, 20.228], [2.736, 8.939, 18.592], [0.23, 6.902, 24.31], [3.249, 2.535, 17.132], [5.484, -0.096, 24.307], [9.296, 6.899, 22.782], [5.478, 3.404, 24.313], [8.224, 1.714, 20.181], [4.05, -0.094, 22.781], [2.669, 6.901, 24.252], [6.628, 5.153, 23.885], [5.166, 1.657, 22.492], [1.249, 1.779, 20.241], [5.158, 5.156, 22.498], [1.624, 8.529, 20.105], [2.639, 8.652, 22.296], [3.113, 5.082, 20.062], [10.143, 5.098, 19.684], [8.024, 8.999, 18.191], [1.381, 8.649, 23.877], [1.512, 6.291, 19.353], [7.891, 8.652, 22.297], [4.903, 1.751, 19.829], [0.227, 3.4, 24.311], [9.302, -0.1, 22.779], [6.631, 8.653, 23.879], [4.462, -0.132, 20.632], [9.467, 6.795, 20.714], [1.377, 5.148, 23.881], [6.676, 7.436, 20.338], [2.537, 9.298, 16.495], [10.365, 5.067, 17.711], [7.397, 4.072, 11.32], [8.137, 0.682, 16.586], [9.797, -0.312, 17.749], [2.292, 0.928, 16.58], [2.358, 7.144, 16.219], [0.51, 9.372, 16.286], [4.602, 9.842, 16.047], [1.196, 1.991, 14.299], [4.209, 0.32, 14.267], [0.137, 8.612, 13.763], [1.36, -0.125, 20.678], [3.489, 5.906, 14.061], [6.637, 6.356, 17.187], [6.242, -0.15, 17.433], [9.403, 4.84, 11.733], [4.117, 2.369, 15.086], [6.686, 8.328, 12.547]]}, "run_times": ["melt and quench of 2 cells with the learned potential PET-MAD, 64 runs (162 atoms): 2,057 to 6,083 s each on 4 vCPUs (AMD EPYC, Intel Xeon).", "r²SCAN relaxation in VASP, 128 runs (162 atoms): 1,213 to 7,098 s each on 16 vCPUs (AMD EPYC, Intel Xeon).", "HSE06 single point in VASP, 4 runs (162 atoms): 1,849 to 2,240 s each on 16 vCPUs (AMD EPYC, Intel Xeon)."]}